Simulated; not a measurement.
{"formula": "Ba2HfO4", "space_group": "Pbam", "property": "phonon spectrum", "method": {"name": "harmonic phonons by finite displacements in r²SCAN", "program": "Our DFT code for the forces and phonopy 4.13 for the interpolation, with our own scripts for the force constants and sums", "known_error": "In our tests of r²SCAN, 11 of 136 crystals with a measured structure had an imaginary mode, and in 7 crystals whose lowest mode was at 20i to 73i cm⁻¹, VASP's lay within 9 cm⁻¹ of it."}, "notes": ["The force constants are from frozen waves at 8 distinct wavevectors, on a superlattice that is at least 6 Å across.", "The LO–TO splitting is from Born charges and ε∞ found by perturbation theory in our DFT code with r²SCAN.", "The zone's boundary is listed only where a wave doubles the cell.", "The dispersion's lines are in the reciprocal axes of the conventional cell, and run from Γ up to the wave that doubles the primitive cell. A point with * is interpolated, which is least sure for the lowest branches, and can make a real mode imaginary. At ζ = 0 the longitudinal modes have their shift for that direction. On a superlattice under 10 Å across, a low mode with * can be off by half or more, as one was in our test of HfVGe.", "A negative frequency is an imaginary one.", "Wavevectors q are in the reciprocal axes of the conventional cell.", "The values leave out spin–orbit coupling.", "The remaining notes are on the crystal's structure and ground state.", "The gap in r²SCAN is typically 20 to 30% too narrow, by our tests."], "caution": "Some of these results are doubtful; see the notes after them.", "values": {"has_imaginary_modes": true, "most_imaginary_frequency_cm-1": -32, "most_imaginary_at": "Γ", "highest_frequency_cm-1": 625, "optical_frequencies_at_gamma_cm-1": [-32, -26, 72, 73, 79, 83, 84, 85, 116, 118, 120, 136, 143, 147, 159, 166, 174, 213, 242, 287, 316, 316, 324, 325, 326, 328, 334, 337, 343, 347, 383, 405, 430, 439, 463, 504, 539, 612, 625], "frequencies_at_zone_boundary_cm-1": {"q = (1/2, 1/2, 0)": [-30, -30, 55, 55, 61, 61, 65, 65, 80, 80, 91, 91, 126, 126, 145, 145, 155, 155, 158, 158, 227, 227, 302, 302, 324, 324, 330, 330, 334, 334, 335, 335, 398, 398, 401, 401, 507, 507, 533, 533, 618, 618], "q = (1/2, 0, 0)": [-30, -30, 55, 55, 55, 55, 76, 76, 79, 79, 94, 94, 119, 119, 145, 145, 149, 149, 166, 166, 223, 223, 314, 314, 326, 326, 330, 330, 334, 334, 336, 336, 388, 388, 414, 414, 511, 511, 522, 522, 618, 618], "q = (0, 1/2, 0)": [-27, -27, 40, 40, 47, 47, 66, 66, 84, 84, 100, 100, 112, 112, 151, 151, 154, 154, 180, 180, 224, 224, 314, 314, 321, 321, 326, 326, 330, 330, 341, 341, 389, 389, 423, 423, 479, 479, 562, 562, 620, 620], "q = (0, 0, 1/2)": [55, 58, 58, 72, 76, 90, 90, 99, 118, 126, 129, 131, 146, 169, 176, 184, 198, 204, 213, 220, 237, 250, 263, 278, 307, 323, 336, 340, 342, 355, 358, 392, 408, 418, 425, 426, 435, 452, 455, 464, 590, 601], "q = (0, 1/2, 1/2)": [58, 58, 63, 63, 82, 82, 96, 96, 129, 129, 131, 131, 143, 143, 190, 190, 197, 197, 217, 217, 244, 244, 271, 271, 313, 313, 342, 342, 360, 360, 362, 362, 412, 412, 423, 423, 446, 446, 461, 461, 596, 596], "q = (1/2, 0, 1/2)": [59, 59, 66, 66, 91, 91, 106, 106, 109, 109, 137, 137, 139, 139, 189, 189, 196, 196, 234, 234, 247, 247, 269, 269, 315, 315, 339, 339, 362, 362, 374, 374, 407, 407, 426, 426, 428, 428, 463, 463, 594, 594], "q = (1/2, 1/2, 1/2)": [59, 59, 65, 65, 90, 90, 104, 104, 112, 112, 122, 122, 161, 161, 179, 179, 195, 195, 235, 235, 250, 250, 265, 265, 315, 315, 355, 355, 356, 356, 361, 361, 418, 418, 418, 418, 430, 430, 462, 462, 594, 594]}, "dispersion_cm-1": {"(ζ, 0, 0)": {"ζ = 0": [-32, -26, 0, 0, 0, 72, 73, 79, 83, 84, 85, 116, 120, 120, 136, 147, 159, 165, 166, 174, 213, 242, 295, 316, 324, 325, 326, 328, 334, 337, 343, 347, 378, 405, 430, 439, 463, 504, 517, 553, 612, 625], "ζ = 1/4*": [-31, -27, 26, 34, 56, 67, 71, 74, 77, 84, 87, 108, 114, 132, 134, 144, 154, 159, 168, 171, 215, 236, 301, 318, 326, 327, 329, 330, 335, 335, 341, 341, 383, 389, 418, 438, 470, 512, 522, 544, 614, 622], "ζ = 1/2": [-30, -30, 55, 55, 55, 55, 76, 76, 79, 79, 94, 94, 119, 119, 145, 145, 149, 149, 166, 166, 223, 223, 314, 314, 326, 326, 330, 330, 334, 334, 336, 336, 388, 388, 414, 414, 511, 511, 522, 522, 618, 618]}, "(0, ζ, 0)": {"ζ = 0": [-32, -26, 0, 0, 0, 72, 73, 81, 83, 84, 85, 116, 119, 120, 143, 147, 150, 159, 165, 189, 213, 242, 287, 316, 322, 325, 326, 328, 334, 337, 343, 347, 383, 394, 408, 430, 463, 504, 539, 580, 612, 625], "ζ = 1/4*": [-30, -26, 20, 23, 34, 59, 65, 83, 85, 89, 95, 95, 114, 124, 145, 150, 152, 158, 171, 186, 216, 235, 296, 317, 321, 325, 326, 328, 332, 337, 339, 342, 385, 393, 413, 428, 467, 494, 547, 574, 615, 624], "ζ = 1/2": [-27, -27, 40, 40, 47, 47, 66, 66, 84, 84, 100, 100, 112, 112, 151, 151, 154, 154, 180, 180, 224, 224, 314, 314, 321, 321, 326, 326, 330, 330, 341, 341, 389, 389, 423, 423, 479, 479, 562, 562, 620, 620]}, "(0, 0, ζ)": {"ζ = 0": [-26, 0, 0, 0, 72, 73, 79, 82, 83, 84, 85, 116, 119, 120, 136, 143, 147, 165, 174, 213, 242, 287, 308, 316, 316, 324, 325, 326, 334, 337, 343, 347, 383, 405, 430, 439, 463, 499, 504, 539, 612, 625], "ζ = 1/4*": [46, 50, 75, 75, 78, 91, 98, 108, 122, 124, 125, 129, 132, 142, 143, 163, 164, 167, 238, 238, 248, 266, 268, 276, 313, 328, 335, 335, 346, 358, 365, 369, 388, 389, 423, 431, 449, 476, 490, 490, 595, 605], "ζ = 1/2": [55, 58, 58, 72, 76, 90, 90, 99, 118, 126, 129, 131, 146, 169, 176, 184, 198, 204, 213, 220, 237, 250, 263, 278, 307, 323, 336, 340, 342, 355, 358, 392, 408, 418, 425, 426, 435, 452, 455, 464, 590, 601]}}, "density_of_states": {"bin_width_cm-1": 40, "percent_of_modes": [1, 10, 14, 11, 7, 5, 7, 4, 14, 6, 7, 4, 3, 1, 2, 2], "percent_imaginary": 0.3}, "mean_frequency_cm-1": null, "zero_point_energy_meV_per_atom": null, "vibrational_entropy_J_per_K_mol_atoms": null, "isochoric_heat_capacity_J_per_K_mol_atoms": null}, "structure": {"cell": {"a": 6.434, "b": 10.695, "c": 3.423}, "sites": [["Ba", "4g", 0.0623, 0.3229, 0], ["Hf", "2b", 0, 0, 0.5], ["O", "4g", 0.1966, 0.0477, 0], ["O", "4h", 0.1274, 0.8236, 0.5]], "relaxed_in": "r²SCAN", "starting_structure": "a guess, made by putting other elements into a known structure and scaling its cell"}, "ground_state": {"method": "r²SCAN", "program": "our DFT code", "energy_above_hull_meV_per_atom": 143, "magnetic_order": "none"}, "notes_on_the_results": {"notes": ["There are imaginary modes at 4 of the 8 wavevectors that were calculated. The lowest calculated mode is 32i cm⁻¹ at Γ. It has 62% of its kinetic energy on Hf, 19% on Ba and 18% on O, and moves the atoms mostly along c. O moves furthest. So the crystal would distort at 0 K, unless zero-point motion prevents it. Heat can make such a structure stable, which harmonic phonons can't show.", "The optical frequencies at Γ are without the shift of the longitudinal modes, which takes none above the highest.", "The sums over the modes don't count as values, since they need every mode to be real. With every imaginary mode, which is 0.3% of all, taken as a real one of the same size, the sums over the zone give a mean frequency of 261 cm⁻¹, a zero-point energy of 48.5 meV per atom, and at 298 K an entropy of 26.9 and a heat capacity of 21.3 J/(K·mol of atoms). The lowest gap in the spectrum runs from 580 to 590 cm⁻¹.", "The remaining notes are on the crystal's structure and ground state.", "The crystal lies 143 meV per atom above another structure of this formula, one from the Materials Project in space group I4/mmm."]}, "run_times": {"this_property": ["Our DFT code, r²SCAN single point (14 atoms, 96 k-points): 24 s on 4 vCPUs (AMD EPYC).", "Our DFT code, r²SCAN single point, 62 runs: from 11 s (14 atoms, 96 k-points) to 29 s (28 atoms, 48 k-points) on 16 vCPUs (AMD EPYC), summing to 22 min.", "Our DFT code, r²SCAN DFPT permittivity and Born charges with their ground state (14 atoms, 48 k-points, further k-points of its own for the field's response): 17 s on 16 vCPUs (AMD EPYC).", "phonopy, phonon spectrum and thermal properties from given force constants (14 atoms): 3 s on 4 vCPUs (AMD EPYC).", "phonopy, phonon density of states from given force constants (14 atoms): 2 s on 4 vCPUs (AMD EPYC).", "phonopy, phonon dispersion from given force constants (14 atoms): 2 s on 4 vCPUs (AMD EPYC).", "Together these used 6.0 vCPU-hours."]}}